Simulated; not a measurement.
{"property": "how strain changes a hop's barrier", "host": "monoclinic ZrO2", "formula": "ZrO2", "defect": "an interstitial Pd", "symbol": "Pd_i", "method": "Plane-wave PAW DFT, in a supercell of 144 sites with one k-point away from Γ, Gaussian smearing of 0.01 eV and no symmetry, at 0 K and without vibrations, dispersion or spin–orbit coupling. The starts are the lowest form and the highest saddle of the lowest path for long-range travel that a search with elastic bands had found in r²SCAN, without strain and with an older build. r²SCAN relaxed the atoms to 0.005 eV/Å without strain, and to 0.01 at each strain of the series. The saddle, to twice those forces, came from a minimum-mode search that tested its curvature and order once but not its ends, and was mostly followed by relaxations across that mode and our own Newton steps along it. HSE06 and PBEsol each moved the atoms again, without strain. Each method has its own lattice and elastic constants, and its cutoff's middle is 570 eV in r²SCAN, 510 eV in HSE06 and 510 eV in PBEsol. Each relaxed cell was searched for lower electronic states. A strained one starts from the unstrained structure and magnetic order, so another form may come lower under strain. Dipoles come from the stress less the perfect supercell's, averaged over the defect's own symmetry.", "known_error": "This kind missed its check against measurements. The main methods missed five measured migration volumes, all small, by 93% of their mean size on average. Only one was in a host with a gap, germanium, where r²SCAN has the right sign but over twice the size. No saddle's anisotropy was checked. A migration volume can depend on the supercell's size, mostly in oxides and Ge. In r²SCAN a larger supercell changed 13 of 77 migration volumes by over 10% and 0.5 Å³, with a median of 19% among those. Ten of them were among the 32 in oxides, and two among the five in Ge.", "definitions": "Strain and stress are positive in tension. The conventional cell's a lies along x and its b in the plane of x and y, and tensors are listed as xx, yy, zz, yz, xz and xy. The elastic dipole is minus the formation energy's slope in the strain, with the atoms' chemical potentials fixed. The relaxation volume is that energy's slope in the pressure, where 1 Å³ is 6.24 meV/GPa. It's the crystal's change of volume at a fixed number of sites. An atom's listed neighbours are only its nearest, and may leave out bonds that are over about a tenth longer. The barrier is the saddle's energy over the lowest form's, which needn't lie beside it, and leaves out the defect's formation. The migration dipole is the saddle's less the mean over the lowest form's orientations, and a positive migration volume means that pressure raises the barrier. Under biaxial strain the crystal is a film on the named plane with a free face, and under uniaxial stress a bar along the named direction with free sides, both by linear elasticity.", "notes": ["This charge needn't be the stable one at a given Fermi level.", "The series changes the barrier by more than the margin at which the search met another path's top. No such rival was strained, so at the larger strains this needn't be the barrier to travel.", "Without strain, one such path runs only within one plane, or any equivalent one, and the search found none as low that spreads further."], "host_crystal": {"space_group": "P2_1/c", "a_b_c_Å": {"r²SCAN": [5.153, 5.225, 5.33], "HSE06": [5.15, 5.197, 5.323], "PBEsol": [5.128, 5.211, 5.296]}, "β_in_r²SCAN_degrees": 99.4, "volume_per_atom_Å3": {"r²SCAN": 11.8, "HSE06": 11.71, "PBEsol": 11.63}, "bulk_modulus_GPa": {"r²SCAN": 176, "HSE06": 203, "PBEsol": 170}, "elastic_constants_in_r²SCAN_GPa": {"C11": 320, "C12": 175, "C13": 88, "C15": 48, "C22": 399, "C23": 166, "C25": -6, "C33": 248, "C35": 9, "C44": 86, "C46": -10, "C55": 89, "C66": 130}, "band_gap_eV": {"r²SCAN": 4.15, "HSE06": 5.3, "PBEsol": 3.59}, "gap_under_pressure_meV_per_GPa": {"r²SCAN": 0.8, "HSE06": -3.6, "PBEsol": 6.0}}, "lowest_form": {"charge": 0, "net_spin_μB": 0, "structure_in_r²SCAN": {"point_group_within_0.1_Å": "1", "in_words": "One Pd lies between the sites, with 3 O at 2.07 to 2.18 Å and 5 Zr at 2.60 to 2.97 Å. The host's other largest moves are O by 0.38 Å and O by 0.38 Å.", "nearest_atoms_Å": ["Pd 0.00 0.00 0.00", "O 0.78 1.46 -1.25", "O -1.75 -0.94 0.86", "O 1.34 -1.70 -0.25", "Zr 2.45 0.12 -0.88", "Zr -1.10 0.58 2.33", "Zr -0.59 -2.63 -0.44", "Zr -0.64 2.73 -0.34", "Zr -2.85 0.10 -0.81"]}, "Bader_charges_and_volumes_in_r²SCAN": "Pd +0.08 e and 14.9 Å³; the perfect host's O -1.34 e and 12.7 Å³; the perfect host's Zr +2.69 e and 10.0 Å³", "elastic_dipole_eV": {"r²SCAN": [11.7, 15.0, 9.3, 2.6, -1.6, -1.1], "HSE06": [11.6, 15.1, 8.9, 2.6, -1.6, -1.1], "PBEsol": [11.1, 14.0, 9.2, 2.9, -1.5, -1.0]}, "relaxation_volume_Å3": {"r²SCAN": 9.9, "HSE06": 8.8, "PBEsol": 10.1}}, "saddle": {"charge": 0, "net_spin_μB": 0, "structure_in_r²SCAN": {"point_group_within_0.1_Å": "1", "in_words": "One Pd lies between the sites, with 4 O at 2.03 to 2.33 Å, 2 Zr at 2.39 to 2.42 Å and 1 Zr at 2.74 Å. One O has 1 Pd at 2.03 Å, 3 Zr at 2.04 to 2.17 Å and 2 O at 2.34 to 2.38 Å, and lies 0.89 Å from a site of O, which in the perfect crystal has 4 neighbours at a mean 2.21 Å. The host's other largest moves are Zr by 0.36 Å and Zr by 0.31 Å.", "nearest_atoms_Å": ["O 0.96 -0.34 -0.02", "Pd -0.96 0.34 0.02", "Zr 1.95 1.29 -0.73", "Zr 1.48 -0.94 1.90", "O -2.27 -0.33 -1.48", "Zr -0.29 -1.57 -1.30", "O -2.68 0.81 1.34", "O -1.69 2.54 -0.30", "O 0.79 -2.61 0.55", "O 2.63 0.73 1.30", "Zr -0.84 1.97 1.77", "Zr -3.40 1.35 -0.70"]}, "Bader_charges_and_volumes_in_r²SCAN": "Pd +0.11 e and 15.9 Å³; O -1.23 e and 10.0 Å³", "elastic_dipole_eV": {"r²SCAN": [23.8, 29.9, 22.8, 9.3, 1.6, -4.0], "HSE06": [24.5, 30.1, 24.1, 10.0, 1.2, -4.2], "PBEsol": [21.6, 29.2, 21.8, 9.2, 1.5, -3.6]}, "relaxation_volume_Å3": {"r²SCAN": 20.9, "HSE06": 19.6, "PBEsol": 20.2}}, "hop": {"largest_moves_between_its_ends": "Pd by (0.4, 2.0, -2.6) Å", "barrier_eV": {"r²SCAN": 2.38, "HSE06": 2.36, "PBEsol": 2.45}, "migration_dipole_eV": {"r²SCAN": [12.2, 14.9, 13.5, 9.3, 3.1, -4.0], "HSE06": [12.9, 15.0, 15.2, 10.0, 2.8, -4.2], "PBEsol": [10.5, 15.2, 12.6, 9.2, 3.0, -3.6]}, "migration_volume_Å3": {"r²SCAN": 11.0, "HSE06": 10.8, "PBEsol": 10.1}, "slopes_of_the_barrier": {"meV_per_%_of_biaxial_strain": {"(0 0 1)": {"r²SCAN": -123, "HSE06": -124, "PBEsol": -124}}, "meV_per_%_of_strain_under_uniaxial_stress": {"[1 0 0]": {"r²SCAN": -34, "HSE06": -35, "PBEsol": -16}}}, "classical_rates_with_an_assumed_prefactor_of_1e13_per_s": {"at_400_°C": {"log10_of_hops_per_s": {"r²SCAN": -4.8, "HSE06": -4.7, "PBEsol": -5.4}, "factor_at_1_GPa_of_pressure": {"r²SCAN": 0.31, "HSE06": 0.31, "PBEsol": 0.34}, "range_of_the_methods_in_decades": 0.7}}}, "agreement_of_the_methods": "Each of the defect's volumes and slopes has 3 methods. Of the 5 that aren't close to zero, they agree on every sign, and their range is a median 8% of the largest size.", "series_in_r²SCAN": {"hydrostatic_pressure": {"volume_change_%": [-1.5, 0.0, 1.5], "pressure_GPa": [2.44, 0.0, -2.84], "lowest_form": {"change_in_formation_energy_meV": [174, 0, -156], "mean_distance_from_Pd_to_its_3_nearest_O_Å": [2.133, 2.139, 2.145]}, "saddle": {"change_in_formation_energy_meV": [338, 0, -351], "mean_distance_from_Pd_to_its_3_nearest_O_Å": [2.125, 2.119, 2.116]}, "barrier_eV": [2.543, 2.379, 2.184]}, "biaxial_strain_on_(0 0 1)": {"strain_%": [-2.0, -1.0, 0.0, 1.0, 2.0], "stress_GPa": [-7.99, -4.03, 0.0, 3.92, 7.67], "volume_change_per_unit_strain": 0.99, "lowest_form": {"change_in_formation_energy_meV": [398, 185, 0, -175, -345], "mean_distance_from_Pd_to_its_3_nearest_O_Å": [2.133, 2.134, 2.139, 2.145, 2.156]}, "saddle": {"change_in_formation_energy_meV": [539, 289, 0, -312, -652], "mean_distance_from_Pd_to_its_3_nearest_O_Å": [2.113, 2.117, 2.119, 2.122, 2.125]}, "barrier_eV": [2.52, 2.483, 2.379, 2.241, 2.072]}, "uniaxial_stress_along_[1 0 0]": {"strain_%": [-1.0, 0.0, 1.0], "stress_GPa": [-2.08, 0.0, 2.22], "volume_change_per_unit_strain": 0.52, "lowest_form": {"change_in_formation_energy_meV": [60, 0, -54], "mean_distance_from_Pd_to_its_3_nearest_O_Å": [2.132, 2.139, 2.146]}, "saddle": {"change_in_formation_energy_meV": [83, 0, -101], "mean_distance_from_Pd_to_its_3_nearest_O_Å": [2.126, 2.119, 2.112]}, "barrier_eV": [2.402, 2.379, 2.333]}}, "run_times": ["r²SCAN relaxation and search for lower states of the perfect supercell, in the DFT code (144 atoms): 147 s on 8 vCPUs (AMD EPYC).", "r²SCAN relaxation and search for lower states, in the DFT code (145 atoms): 439 s on 8 vCPUs (Intel Xeon).", "r²SCAN relaxations and searches for lower states under strain of the perfect supercell, in the DFT code, 3 runs (144 atoms): 333 to 593 s each on 8 vCPUs (AMD EPYC).", "r²SCAN relaxations and searches for lower states under strain, in the DFT code (145 atoms): 2,251 s on 8 vCPUs (Intel Xeon).", "r²SCAN saddle search and search for lower states, in the DFT code (145 atoms): 1,446 s on 8 vCPUs (Intel Xeon).", "r²SCAN saddle searches and searches for lower states under strain, in the DFT code (145 atoms): 4,439 s on 8 vCPUs (Intel Xeon).", "HSE06 relaxation and search for lower states of the perfect supercell, in the DFT code (144 atoms): 37 s on one H200.", "HSE06 relaxation and search for lower states, in the DFT code (145 atoms): 40 s on one H100.", "HSE06 saddle search and search for lower states, in the DFT code (145 atoms): 39 s on one H100.", "PBEsol relaxation and search for lower states of the perfect supercell, in the DFT code (144 atoms): 89 s on 8 vCPUs (AMD EPYC).", "PBEsol relaxation and search for lower states, in the DFT code (145 atoms): 404 s on 8 vCPUs (Intel Xeon).", "PBEsol saddle search and search for lower states, in the DFT code (145 atoms): 421 s on 8 vCPUs (Intel Xeon)."]}